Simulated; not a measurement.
{"formula": "La15Ge9O", "space_group": "P6_3mc", "property": "relaxed structure and formation energy", "method": {"name": "r²SCAN", "program": "dft", "known_error": "On alloys and other crystals with few anions or none in our tests, it missed measured formation enthalpies by 0.05 eV per atom and volumes by 1.5% on average. Its competing phases and elements may have used any of our builds. Put on one zero, their energies agreed within 0.13 meV per atom in nine of ten, but about one magnetic run in fifty ended in another state."}, "notes": ["A learned potential took the relaxation's first steps, and DFT finished it. No distortion of lower symmetry was looked for, except any that an order of spins or orbitals brings, so the crystal may be unstable against one.", "The hull is built from a list of measured and predicted phases of these elements, in the same method. Most of those were relaxed by a learned potential and then loosely by DFT, which in a few left the potential's cell as it was.", "The states at the Fermi level are averaged over about 0.1 eV.", "A label such as La1 counts that element's sites, in the structure's order.", "The formation energy is relative to double hcp La, diamond Ge and O₂ molecules.", "Our list of phases has no other structure of this formula, so none was compared.", "The relaxed crystal is itself among the listed phases, one from the Materials Project."], "caution": "Some of these results are doubtful; see the notes after them.", "structure": {"cell": {"a": 15.453, "c": 7.052}, "sites": [["La", "6c", 0.0818, 0.9182, 0], ["La", "6c", 0.2542, 0.7458, 0.4214], ["La", "6c", 0.4123, 0.5877, 0.9721], ["La", "12d", 0.0195, 0.3445, 0.7128], ["Ge", "6c", 0.1327, 0.8673, 0.4392], ["Ge", "6c", 0.2, 0.8, 0.0002], ["Ge", "6c", 0.467, 0.533, 0.4443], ["O", "2b", "1/3", "2/3", 0.204]], "relaxed_in": "r²SCAN", "before_relaxation": {"source": "a calculated one from the Materials Project", "space_group": "P6_3mc", "cell": {"a": 15.551, "c": 6.895}, "sites": [["La", "6c", 0.0825, 0.9175, 0], ["La", "6c", 0.2539, 0.7461, 0.4348], ["La", "6c", 0.4139, 0.5861, 0.9851], ["La", "12d", 0.0184, 0.3431, 0.7221], ["Ge", "6c", 0.1321, 0.8679, 0.4432], ["Ge", "6c", 0.2001, 0.7999, 0.0099], ["Ge", "6c", 0.4668, 0.5332, 0.4565], ["O", "2b", "1/3", "2/3", 0.2102]]}}, "values": {"formation_energy_eV_per_atom": -1.035, "energy_above_hull_meV_per_atom": 33, "cohesive_energy_eV_per_atom": 4.9, "band_gap_eV": 0.0, "states_at_fermi_level_per_eV_per_atom": 0.58, "unenhanced_sommerfeld_coefficient_mJ_per_K2_per_mol_of_atoms": 1.36, "density_g_per_cm3": 6.27, "volume_Å3_per_atom": 29.17, "magnetic_order": "ferromagnetic", "kind_of_order_is_decided_in_this_method": false, "net_moment_μB_per_formula_unit": 2.71, "dimensions_of_bonding": 3, "is_polar": true, "nearest_neighbours_Å": {"La–O": 2.61, "La–Ge": 3.12}, "neighbours": {"La1": "4 Ge (2 at 3.13, 1 at 3.16 and 1 at 3.38 Å) and 6 La (2 at 3.79, 2 at 3.85 and 2 at 3.94 Å)", "La2": "1 O at 2.61 Å, 4 Ge (2 at 3.12, 1 at 3.26 and 1 at 3.31 Å) and 8 La at 3.67 to 4.01 Å", "La3": "1 O at 2.67 Å, 5 Ge (3 at 3.12 to 3.24 and 2 at 3.64 to 4.00 Å) and 8 La at 3.66 to 4.03 Å", "La4": "6 Ge at 3.20 to 3.34 Å and 8 La at 3.56 to 4.03 Å", "Ge1": "8 La at 3.13 to 3.38 Å", "Ge2": "8 La at 3.12 to 3.34 Å", "Ge3": "9 La (7 at 3.12 to 3.24 and 2 at 3.64 to 4.00 Å) and 2 Ge at 3.94 Å", "O": "6 La (3 at 2.61 and 3 at 2.67 Å) [OLa₆ octahedron]"}, "shortest_distances_of_other_pairs_Å": {"Ge–Ge": 3.58}, "lowest_mixture_of_other_formulas": [{"formula": "La4Ge3", "space_group": "I-43d", "share_of_atoms": 0.622, "formation_energy_eV_per_atom": -0.974, "structure_is_by_analogy": true}, {"formula": "La7Ge3", "space_group": "P6_3mc", "share_of_atoms": 0.311, "formation_energy_eV_per_atom": -0.696, "structure_is_from": "Alexandria"}, {"formula": "La2O3", "space_group": "P-3m1", "share_of_atoms": 0.067, "formation_energy_eV_per_atom": -3.683, "structure_is_from": "the Materials Project"}], "energy_above_that_mixture_meV_per_atom": 33}, "notes_on_the_results": {"notes": ["The magnetic order is undecided, since a rougher run with opposed spins, which are slight within the atomic spheres, ended near or below parallel spins and wasn't followed up. DFT often gives a metal weak moments that the real one lacks, so this one's may not be real."]}, "run_times": {"relaxation_and_ground_state": ["The learned potential PET-MAD, first guess at the structure, which DFT may not use (50 atoms): 11 s on 4 vCPUs (Intel Xeon).", "r²SCAN single point, 2 runs (50 atoms): 3.0 min (112 k-points) and 3.0 min (16 k-points, spin-polarised) on 4 vCPUs.", "r²SCAN single point, 6 runs: from 4 s (50 atoms, 45 k-points, light settings) to 50 s (100 atoms, 40 k-points, spin-polarised, light settings) on one H100 GPU, summing to 94 s.", "r²SCAN single point, 7 runs (50 atoms): from 61 s (112 k-points) to 9.2 min (45 k-points, spin-polarised, light settings) on 16 vCPUs, summing to 26 min.", "r²SCAN relaxation (50 atoms, 54 k-points, spin-polarised, 6 steps): 24 s on one H100 GPU.", "r²SCAN relaxation (50 atoms, 54 k-points, 6 steps): 5.3 min on 16 vCPUs (AMD EPYC).", "r²SCAN single point with band energies (50 atoms, 112 k-points, bands at 50 k-points, spin-polarised): 8.2 min on 16 vCPUs (AMD EPYC).", "Together these used 11 vCPU-hours and 2.0 min of an H100."]}}